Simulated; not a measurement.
{"formula": "SrRh5As2", "space_group": "Immm", "property": "electric field gradients and quadrupole couplings", "method": {"name": "r²SCAN", "program": "dft", "known_error": "In our tests on 74 crystals, 83 quadrupole couplings of various elements lay typically 10% from the measured ones, and within 25% four times in five, though small ones can be far off."}, "notes": ["The gradients are for atoms at rest. Vzz is the tensor's principal value of largest size. A coupling is the size of eQVzz/h, for the isotope's tabulated quadrupole moment Q (Stone, IAEA, INDC(NDS)-0833, 2021). A site's number counts its element's sites in the structure's order."], "caution": "Some of these results are doubtful; see the notes after them.", "structure": {"cell": {"a": 3.958, "b": 7.006, "c": 9.711}, "sites": [["Sr", "2a", 0, 0, 0], ["Rh", "2d", 0.5, 0, 0.5], ["Rh", "8l", 0, 0.1932, 0.3499], ["As", "4j", 0.5, 0, 0.2576]], "relaxed_in": "r²SCAN", "starting_structure": "a calculated one from the Alexandria database"}, "values": {"sites": {"Sr": {"Vzz_1e21_V_per_m2": 2.33, "asymmetry": 0.93, "isotope": "87Sr", "quadrupole_coupling_size_MHz": 17.2, "highest_NQR_line_MHz": 2.65}, "Rh1": {"Vzz_1e21_V_per_m2": -4.9, "asymmetry": 0.37}, "Rh2": {"Vzz_1e21_V_per_m2": -2.76, "asymmetry": 0.59}, "As": {"Vzz_1e21_V_per_m2": 10.3, "asymmetry": 0.03, "Vzz_axis": "along a", "isotope": "75As", "quadrupole_coupling_size_MHz": 77.5, "highest_NQR_line_MHz": 38.8}}}, "ground_state": {"method": "r²SCAN", "program": "dft", "energy_above_hull_meV_per_atom": 28, "magnetic_order": "none"}, "notes_on_the_results": {"notes": ["By Löwdin's projections, As's p orbital along the axis of Vzz holds 1.08 electrons, and the two across it 1.17 each on average. These counts move charge from anions to cations, so they compare only between sites with like neighbours, and to about 0.03 electron. In our tests an imbalance of under 0.2 electron followed the gradient poorly.", "At Sr, Rh1 and Rh2, a coarser mesh of k-points may change the gradient by up to a quarter, or by 0.04 × 10²¹ V/m² where it is small.", "Where the asymmetry is near 1, Vzz's sign and axis say little."]}, "run_times": {"this_property": ["r²SCAN single point with electric field gradients, 2 runs (8 atoms): 12 s (1,536 k-points) and 29 s (3,600 k-points) on 16 vCPUs (AMD EPYC).", "r²SCAN single point (8 atoms, 675 k-points): 40 s on 4 vCPUs (AMD EPYC).", "Together these used 14 vCPU-minutes."]}}